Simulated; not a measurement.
{"formula": "BaNi12B6", "space_group": "R-3m", "property": "Bader charges", "method": {"name": "r²SCAN, with Bader's analysis of the density", "program": "our DFT code", "known_error": "In our tests on over 100 crystals, our DFT code's and VASP's mean charges of an element differed by 0.01 e in the median, and by about 0.3 e at most, in perchlorates, where our DFT code's match a calculation with all the electrons."}, "notes": ["A Bader charge is not an oxidation state: in a salt it's usually smaller, and in an alloy it also counts how the atoms share the space.", "Our own script averages the atoms' charges, and gives any maximum of the density on a bond between two like atoms of a non-metal or metalloid to those atoms.", "Electrons between the atoms, as in an electride, count as an atom's unless the density has a maximum there."], "values": {"mean_charges_e": {"Ba": 1.28, "Ni": 0.04, "B": -0.29}, "mean_basin_volumes_Å3": {"Ba": 21.4, "Ni": 10.6, "B": 8.1}}, "structure": {"cell": {"a": 9.627, "c": 7.385}, "sites": [["Ba", "3a", 0, 0, 0], ["Ni", "18g", 0.367, 0, 0.5], ["Ni", "18h", 0.093, 0.907, 0.3738], ["B", "18h", 0.1385, 0.8615, 0.631]], "relaxed_in": "r²SCAN", "starting_structure": "a measured one from the Crystallography Open Database"}, "ground_state": {"method": "r²SCAN", "program": "our DFT code", "energy_above_hull_meV_per_atom": 0, "magnetic_order": "none"}, "run_times": {"this_property": ["Our DFT code, r²SCAN single point with Bader charges (19 atoms, 400 k-points): 22 s on 16 vCPUs (AMD EPYC)."]}}